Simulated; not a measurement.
{"formula": "C11H9Cl2N3O", "space_group": "P-1", "property": "Bader charges", "method": {"name": "r²SCAN+rVV10, with Bader's analysis of the density", "program": "our DFT code", "known_error": "In our tests on over 100 crystals, our DFT code's and VASP's mean charges of an element differed by 0.01 e in the median, and by about 0.3 e at most, in perchlorates, where our DFT code's match a calculation with all the electrons."}, "notes": ["Sites are numbered by element in the order of the structure's list, and are given only where an element's atoms differ by 0.05 e or more.", "A Bader charge is not an oxidation state: in a salt it's usually smaller, and in an alloy it also counts how the atoms share the space.", "Our own script averages the atoms' charges, and gives any maximum of the density on a bond between two like atoms of a non-metal or metalloid to those atoms.", "The remaining notes are on the crystal's structure and ground state.", "In a crystal of molecules, the gap in r²SCAN+rVV10 was typically 35 to 45% narrower than by G₀W₀ in our tests."], "structure": {"cell": {"a": 6.926, "b": 8.815, "c": 9.681, "alpha": 73.8, "beta": 86.22, "gamma": 84.65}, "sites": [["C", "2i", 0.0436, 0.2062, 0.1138], ["C", "2i", 0.1152, 0.8419, 0.9342], ["C", "2i", 0.1251, 0.3194, 0.9941], ["C", "2i", 0.1905, 0.6673, 0.4482], ["C", "2i", 0.2032, 0.5459, 0.5752], ["C", "2i", 0.2464, 0.6349, 0.3183], ["C", "2i", 0.2566, 0.9562, 0.8581], ["C", "2i", 0.2551, 0.7631, 0.1781], ["C", "2i", 0.2752, 0.3961, 0.5686], ["C", "2i", 0.3033, 0.4021, 0.9892], ["C", "2i", 0.3277, 0.3766, 0.433], ["H", "2i", 0.0968, 0.1653, 0.2212], ["H", "2i", 0.1536, 0.5663, 0.6774], ["H", "2i", 0.2236, 0.9985, 0.7446], ["H", "2i", 0.2528, 0.0569, 0.9034], ["H", "2i", 0.2875, 0.2982, 0.6652], ["H", "2i", 0.3108, 0.5031, 0.894], ["H", "2i", 0.3095, 0.4418, 0.0859], ["H", "2i", 0.4057, 0.9035, 0.8669], ["H", "2i", 0.4317, 0.3209, 0.9855], ["O", "2i", 0.3752, 0.8598, 0.1547], ["N", "2i", 0.0235, 0.3426, 0.8786], ["N", "2i", 0.1244, 0.7567, 0.0782], ["N", "2i", 0.3135, 0.4903, 0.3117], ["Cl", "2i", 0.0979, 0.8549, 0.4505], ["Cl", "2i", 0.4166, 0.1908, 0.4177]], "relaxed_in": "r²SCAN+rVV10", "starting_structure": "a measured one from the Crystallography Open Database"}, "values": {"mean_charges_e": {"C": 0.36, "H": 0.07, "O": -1.17, "N": -1.0, "Cl": -0.22}, "charges_of_unlike_sites_e": {"C1": -0.02, "C2": 0.34, "C3": 0.58, "C4": 0.08, "C5": 0.03, "C6": 0.64, "C7": 0.02, "C8": 1.54, "C9": 0.04, "C10": -0.02, "C11": 0.71, "H1": 0.09, "H2": 0.13, "H3": 0.04, "H4": 0.07, "H5": 0.12, "H6": 0.03, "H7": 0.09, "H8": 0.07, "H9": 0.04, "N1": -0.77, "N2": -0.94, "N3": -1.28}, "mean_basin_volumes_Å3": {"C": 9.1, "H": 6.6, "O": 18.8, "N": 13.4, "Cl": 30.1}}, "ground_state": {"method": "r²SCAN+rVV10", "program": "our DFT code", "energy_above_hull_meV_per_atom": 343, "magnetic_order": "none"}, "notes_on_the_results": {"notes": ["The remaining notes are on the crystal's structure and ground state.", "Its volume ends 6% smaller than in the measured structure from which it began. The calculation leaves out thermal and zero-point expansion."]}, "run_times": {"this_property": ["Our DFT code, r²SCAN+rVV10 single point with Bader charges (52 atoms, 80 k-points): 37 s on 16 vCPUs (AMD EPYC)."]}}